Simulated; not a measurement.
{"formula": "AgGaTeSe", "space_group": "I2_12_12_1", "property": "lattice thermal conductivity", "of": {"temperature_K": 300}, "method": {"name": "the phonons' Boltzmann equation with three-phonon, four-phonon and isotope scattering, and wave-like tunnelling between branches, on forces from r²SCAN+rVV10", "program": "The DFT code, phono3py 4.13 and FourPhonon 1.3, with our own scripts for the force constants", "known_error": "In our test of r²SCAN near 300 K on 7 crystals with such strongly damped phonons, it was typically a factor of 1.4 from the measured value, and mostly too low."}, "notes": ["Te and Se are ordered here on sites with like surroundings, over which a real sample may mix them at random. The conductivity is the ordered model's. Scattering by disorder is left out, so the disordered alloy's may be several times lower, above all where it mixes unlike masses.", "The conductivity is a mean over directions, for the perfect lattice as it is at 0 K, whether or not that survives to this temperature.", "The force constants were fitted to the forces in 178 randomly displaced supercells, with Born charges found by perturbation theory with r²SCAN.", "The strongest bonds set the cubic forces' share, which says little of a loosely held atom.", "The carriers' medians are weighted by the heat that each mode carries, and that of the free path needn't be the product of the other two. These medians follow whichever modes still carry the heat, so more scattering can raise them.", "Branches are counted from the lowest at each wavevector.", "The phonons' mesh has 1,210 wavevectors, and a listed mode's share of the heat is that of all its equivalent wavevectors together. The modes nearest Γ also stand for the longer waves that the mesh misses, so their shares, and those of the lowest frequencies, depend on the mesh. The four-phonon rates are sampled at random, so the lifetime and share of a mode that is scattered mostly that way can be far off.", "Tunnelling between branches is in the conductivity, and is left out of the shares of the heat and of the medians.", "The grains' walls are taken to scatter every phonon. The values by axis within one grain have the bulk crystal's tunnelling.", "Wavevectors q are in the reciprocal axes of the conventional cell.", "The values leave out spin–orbit coupling.", "The remaining notes are on the crystal's structure and ground state.", "r²SCAN+rVV10 puts Cu's and Ag's filled d levels too high, so such a compound's gap is typically 0.6 to 1.1 eV too narrow, and can close.", "With spin–orbit coupling a gap in r²SCAN+rVV10 is usually too narrow, so it needn't be nearer the real one than the gap without."], "caution": "Some of these results are doubtful; see the notes after them.", "values": {"conductivity_W_per_m_K": 0.59, "conductivity_by_axis_W_per_m_K": {"a": 0.58, "b": 0.64, "c": 0.57}, "isotopically_pure_conductivity_W_per_m_K": 0.6, "conductivity_in_100_nm_grains_W_per_m_K": 0.54, "conductivity_by_axis_within_one_100_nm_grain_W_per_m_K": {"a": 0.52, "b": 0.58, "c": 0.51}, "frequency_below_which_heat_is_carried_in_100_nm_grains_cm-1": {"50%": 38, "90%": 98}, "percent_of_heat_by_the_lowest_three_branches_in_100_nm_grains": 37, "lattice_thermal_diffusivity_mm2_per_s": 0.41, "isochoric_heat_capacity_MJ_per_m3_K": 1.46, "heat_carriers": {"median_free_path_nm": 4.1, "median_speed_km_per_s": 1.3, "median_lifetime_ps": 3.7, "percent_of_heat_capacity_that_carries_half_the_heat": 2.7}, "frequency_below_which_heat_is_carried_cm-1": {"50%": 35, "90%": 94}, "percent_of_heat_by_frequency_cm-1": {"0 to 20": 26, "20 to 40": 31, "40 to 60": 13, "60 to 80": 10, "80 to 100": 11, "100 to 120": 2, "120 to 140": 1, "140 to 160": 0, "over 160": 5}, "percent_of_heat_by_branch": {"1": 15, "2": 17, "3": 9, "4": 12, "5": 12, "6": 4, "7 to 24": 32}, "modes_that_carry_the_most_heat": [{"branch": 4, "at": "q = (0, 0, 1/5)", "equivalent_wavevectors": 2, "frequency_cm-1": 19, "speed_km_per_s": 3.1, "lifetime_ps": 22, "percent_of_heat": 3.2}, {"branch": 2, "at": "q = (0, 1/11, 0)", "equivalent_wavevectors": 2, "frequency_cm-1": 9, "speed_km_per_s": 1.9, "lifetime_ps": 64, "percent_of_heat": 2.6}, {"branch": 2, "at": "q = (1/11, 0, 0)", "equivalent_wavevectors": 2, "frequency_cm-1": 9, "speed_km_per_s": 1.7, "lifetime_ps": 68, "percent_of_heat": 2.4}, {"branch": 1, "at": "q = (1/11, 0, 1/5)", "equivalent_wavevectors": 4, "frequency_cm-1": 9, "speed_km_per_s": 1.3, "lifetime_ps": 38, "percent_of_heat": 1.5}, {"branch": 5, "at": "q = (1/11, 1/11, 1/5)", "equivalent_wavevectors": 8, "frequency_cm-1": 34, "speed_km_per_s": 2.9, "lifetime_ps": 4.4, "percent_of_heat": 1.5}, {"branch": 1, "at": "q = (1/11, 1/11, 1/5)", "equivalent_wavevectors": 8, "frequency_cm-1": 12, "speed_km_per_s": 1.3, "lifetime_ps": 21, "percent_of_heat": 1.4}, {"branch": 4, "at": "q = (1/11, 1/11, 0)", "equivalent_wavevectors": 4, "frequency_cm-1": 25, "speed_km_per_s": 3.4, "lifetime_ps": 5.7, "percent_of_heat": 1.3}, {"branch": 1, "at": "q = (0, 1/11, 1/5)", "equivalent_wavevectors": 4, "frequency_cm-1": 10, "speed_km_per_s": 1.3, "lifetime_ps": 36, "percent_of_heat": 1.3}], "heat_capacity_weighted_anharmonic_linewidth_percent_of_frequency": 5.9, "cubic_forces_at_classical_thermal_displacements_percent_of_harmonic": 23, "four_phonon_percent_of_heat_carrying_phonons_scattering": 31, "tunnelling_percent_of_conductivity": 20}, "structure": {"cell": {"a": 6.056, "b": 6.284, "c": 11.436}, "sites": [["Ag", "4c", 0, 0.25, 0.1086], ["Ga", "4c", 0, 0.25, 0.6192], ["Te", "4a", 0.7381, 0, 0.25], ["Se", "4b", 0.25, 0.9623, 0]], "relaxed_in": "r²SCAN+rVV10", "starting_structure": "a calculated one from the Materials Project"}, "ground_state": {"method": "r²SCAN+rVV10", "program": "dft", "energy_above_hull_meV_per_atom": 15, "magnetic_order": "none"}, "notes_on_the_results": {"notes": ["The conductivity would be 51% higher without four-phonon scattering, and 2% lower in the relaxation-time approximation.", "Our own correction for the longest sound waves, which phono3py's mesh samples poorly, gives 7% of the conductivity.", "Tunnelling isn't calculated again for the mean values without four-phonon scattering, with one isotope of each element and in grains, but is held at 0.12 W/(m K).", "By the fitted force constants, the lowest optical mode at Γ is 15 cm⁻¹, with 61% of its kinetic energy on Ag, 23% on Te and 11% on Se; and the lowest mode of the waves that double the cell, at the zone-boundary point q = (0, 0, 1), is 19 cm⁻¹, with 66% of its kinetic energy on Ag, 21% on Se and 12% on Te. Under 40 cm⁻¹ the fit can be off by tens of cm⁻¹, and can hide a weak instability.", "At 300 K its phonons are strongly damped. Heat then also shifts their frequencies, which is left out, and can change the value by a third or more.", "A separate calculation of its harmonic spectrum, by frozen waves, found no imaginary mode at its own wavevectors."]}, "run_times": {"this_property": ["Drawing of randomly displaced supercells: 2 s on 4 vCPUs (AMD EPYC).", "r²SCAN+rVV10 single point, 168 runs: from 9 s (24 atoms, 12 k-points) to 39 s (40 atoms, 16 k-points) on 16 vCPUs (AMD EPYC), summing to 49 min.", "r²SCAN+rVV10 single point, 14 runs (24 atoms, 9 k-points): 22 to 31 s each on 4 vCPUs (AMD EPYC), summing to 6.4 min.", "r²SCAN DFPT permittivity and Born charges with their ground state (8 atoms, 5×5×5 k-mesh, 7×7×7 k-mesh for the density and further k-points of its own for the field's response): 1.9 min on 16 vCPUs (AMD EPYC).", "phono3py and FourPhonon, phonon Boltzmann transport with three-phonon scattering and randomly sampled four-phonon processes, after a fit of force constants to given forces (8 atoms, 1,210 three-phonon q-points): 3.5 min on 16 vCPUs (AMD EPYC).", "Together these used 15 vCPU-hours."]}}